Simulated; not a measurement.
{"material": "amorphous SiO₂/largely crystalline HfO₂ with an oxide layer of 75% Gd and 25% Th", "family": "dipole layers between amorphous silica and largely crystalline hafnia", "design": {"dopant": "Gd", "codopant": "Th", "share": 25}, "added_cations_1e14_per_cm2": {"Gd": 5.44, "Th": 1.81}, "method": "Learned potentials made this structure. NEP89 quenched the two films, and PET-MAD relaxed them, and then, with every mass set to 25 u, melted the middle of the stack at 5000 K, held it at 3200 K for 4.5 ps, cooled it to 1400 K in 9 ps and then to 100 K, and relaxed it. r²SCAN in VASP at 420 eV (PAW, Γ point, dipole correction) then relaxed it for up to 12 steps, towards 0.12 eV/Å. Atoms tagged 0 stayed where the potentials put them, and those tagged 2 moved as one body. A threshold shift is the vacuum step of a blank, which is the same stack with a layer of HfO₂, less this stack's. The learned potential is poor for open 4f shells, so it melted Y in place of Gd, and only the DFT relaxation tells the two apart. There Gd is trivalent, with its 4f electrons held in the core, so their levels are left out of the gap. Our DFT code has no PAW file of Eu, Gd or Yb with 4f in the core, so VASP calculated these cells. The undoped ones are our DFT code's.", "check_against_measurements": "This method missed its check: for six elements, differences between mean shifts were 0.32 V off, where 0.25 was allowed and predicting no change gives 0.44. That supports a large change's direction, and not its size. The other quantities are unchecked. Measured with Gd alone, in other stacks: about −0.35 V from a cap of unknown dose, though +0.11 V without the gate's silicon overlayer (Caraveo-Frescas et al., Applied Physics Letters, 2012). No measured shift was compared for Th.", "limits": "There is no silicon channel, gate metal or fixed charge, and the layer was put at the interface by hand. The potentials have no explicit long-range electrostatics. PET-MAD's energies favour large dipoles more than r²SCAN's do, so it probably exaggerates differences between layers. The slab's free faces can set its gap. The melt's height is fixed by an assumed volume for each oxide, which the added thickness mostly repeats.", "note": "This is one small glass. Its step scatters from glass to glass by 0.6 to 1.2 V, depending on the layer, so only the mean of many is a prediction. A state's shares are of its weight inside VASP's PAW spheres, and another division would give other shares.", "zero_of_the_shifts": "The blank only adds HfO₂ to HfO₂, which should shift nothing, yet its vacuum step lies 0.26 ± 0.05 V from that of the stack with no layer, for an unknown cause. So the zero of these shifts is unsure by about that much, and those from the blank were mostly more negative than the measured ones.", "threshold_shift_of_all_cells_V": {"mean": -0.355, "standard_error": 0.073, "cells": 128, "mean_from_the_stack_with_no_layer": -0.09}, "r2SCAN": {"vacuum_step_hafnia_less_silica_eV": -1.878, "slab_gap_eV": 3.761, "highest_filled_state_shares": {"Si": 0.01, "O": 0.89, "Hf": 0.0, "Gd": 0.02, "Th": 0.08}, "lowest_empty_state_shares": {"Si": 0.0, "O": 0.14, "Hf": 0.85, "Gd": 0.0, "Th": 0.0}, "threshold_shift_V": -0.035, "largest_force_left_eV_per_angstrom": 0.076, "dopants": {"Gd": {"effective_coordination_number": 5.35, "oxygen_bond_angstrom": 2.266, "share_of_its_oxygens_on_Si": 0.27, "share_of_its_oxygens_on_Hf": 0.65}, "Th": {"effective_coordination_number": 5.61, "oxygen_bond_angstrom": 2.316, "share_of_its_oxygens_on_Si": 0.75, "share_of_its_oxygens_on_Hf": 0.17}}, "Si_O_Si_bridges": 43, "oxygens_on_one_Si": 11, "O_O_bonds": 0}, "structure_from_the_learned_potentials": {"cell_angstrom": [10.5, 10.5, 30.0], "elements": "Si Si O O O O Si Si O Si Si Si O O Si O O O O O Si Si Si O Si Si O O Si Si O Si O O O O O Si Si O O O O O O O O O O O Si O Si O O O Si O O O Si O O O O O O O O Si Si O O O O O O O O Hf Hf O Hf Hf O O Hf O O Hf Hf O O O Hf O O O O O O O Hf O O Hf Hf Hf Hf O O Hf Hf O O O Hf Hf O O O O O O Hf O O Hf Hf O O O O Hf O O Hf O O O Hf O Hf O O Gd O O Gd O O Th Gd Th Gd O O O O Gd Gd O O O O", "tags": "010100010111011111010101011000001110111100011011101101011010000110011010122222112222222112211212121211111112222112212221112122121212211111221111111111111111111111111", "positions_angstrom": [[0.085, 1.847, 6.55], [1.045, 8.128, 9.606], [5.733, 1.923, 9.212], [1.438, 4.628, 11.522], [9.48, 2.924, 5.918], [9.494, 8.159, 6.49], [8.336, 3.964, 6.545], [1.258, 8.425, 12.6], [6.788, 7.422, 6.26], [2.766, 3.59, 11.488], [6.839, 2.11, 10.402], [0.755, 1.783, 12.708], [6.843, 3.628, 5.971], [6.053, 0.188, 14.014], [5.922, 7.492, 11.013], [3.823, 4.098, 12.592], [6.179, 5.882, 11.058], [2.27, 9.483, 13.377], [8.656, 5.58, 6.441], [10.206, 8.91, 12.762], [0.212, 9.227, 6.841], [10.293, 4.228, 11.564], [4.4, 2.756, 8.817], [10.321, 3.124, 12.784], [8.275, 7.118, 6.922], [8.736, 7.988, 9.912], [1.59, 8.686, 11.02], [4.267, 8.167, 5.478], [3.259, 9.254, 6.229], [3.869, 7.798, 8.597], [1.657, 8.867, 6.117], [5.261, 3.991, 6.232], [6.638, 7.74, 14.735], [7.492, 7.926, 10.925], [1.54, 7.02, 13.283], [4.216, 2.88, 5.607], [5.25, 8.263, 12.24], [7.029, 1.043, 13.045], [7.288, 4.987, 11.878], [3.505, 3.332, 10.059], [1.594, 2.156, 6.001], [10.28, 0.24, 6.354], [2.362, 7.375, 9.025], [4.946, 7.904, 9.784], [0.895, 1.11, 14.18], [8.092, 7.309, 8.542], [8.294, 1.718, 9.773], [2.219, 2.17, 12.102], [7.016, 3.556, 11.126], [3.715, 9.208, 7.799], [6.154, 6.014, 14.693], [9.173, 9.53, 10.358], [5.203, 6.975, 6.157], [6.983, 5.385, 13.41], [8.313, 3.641, 8.126], [0.136, 0.758, 11.63], [9.532, 10.09, 11.851], [0.012, 2.103, 8.151], [10.209, 7.228, 9.95], [4.516, 6.73, 7.597], [3.172, 1.799, 6.278], [5.078, 5.465, 5.532], [3.427, 1.845, 7.889], [8.967, 5.174, 11.774], [10.115, 3.594, 10.106], [3.462, 0.288, 5.721], [4.916, 3.97, 7.844], [6.902, 2.481, 13.729], [6.355, 1.082, 11.546], [9.313, 2.744, 9.019], [1.956, 10.472, 14.685], [0.502, 9.185, 8.459], [0.373, 2.455, 20.664], [4.312, 4.255, 22.709], [1.836, 2.5, 24.467], [4.645, 6.005, 24.52], [9.895, 2.498, 24.521], [1.836, 6.002, 24.467], [5.65, 2.086, 16.427], [9.495, 5.956, 18.938], [3.202, 9.502, 22.994], [7.085, 9.504, 24.465], [5.79, 7.751, 24.095], [0.538, 4.247, 24.096], [4.312, 0.753, 22.71], [1.785, 7.753, 22.508], [0.538, 7.749, 24.095], [5.566, 9.585, 16.8], [2.562, 3.51, 15.189], [0.541, 0.748, 24.096], [8.453, 9.501, 22.993], [0.113, 7.953, 18.751], [5.335, 4.247, 18.695], [9.565, 0.75, 22.709], [4.12, 2.513, 19.216], [7.035, 7.748, 22.508], [7.086, 5.88, 16.129], [1.836, 9.5, 24.467], [2.831, 0.941, 18.844], [7.086, 6.004, 24.468], [8.129, 5.972, 20.871], [2.861, 9.461, 20.748], [6.781, 4.29, 20.434], [8.036, 4.418, 18.818], [8.137, 2.592, 20.806], [1.521, 7.842, 20.375], [1.438, 4.166, 20.403], [3.201, 6.004, 22.994], [5.788, 0.751, 24.096], [4.644, 9.501, 24.52], [7.083, 2.5, 24.465], [6.567, 0.693, 20.536], [9.299, 9.533, 19.132], [9.896, 5.999, 24.518], [1.785, 4.252, 22.51], [2.745, 7.607, 18.67], [8.452, 2.498, 22.995], [8.452, 5.999, 22.993], [4.642, 2.505, 24.522], [5.619, 9.414, 20.407], [2.929, 2.598, 20.847], [8.128, 9.407, 20.842], [9.562, 4.247, 22.71], [7.902, 0.696, 19.093], [3.202, 2.504, 22.993], [7.035, 0.751, 22.509], [0.094, 3.985, 18.733], [5.787, 4.253, 24.097], [9.278, 2.426, 19.092], [7.032, 4.253, 22.511], [8.37, 9.663, 17.187], [1.785, 0.754, 22.509], [9.563, 7.75, 22.706], [6.754, 7.658, 20.402], [10.23, 5.941, 17.078], [2.921, 6.001, 20.801], [6.902, 0.684, 17.224], [5.442, 0.946, 18.748], [4.314, 7.753, 22.707], [9.895, 9.499, 24.52], [1.455, 0.717, 20.356], [0.414, 5.975, 20.392], [4.128, 5.975, 19.17], [5.438, 7.445, 18.606], [2.34, 6.038, 16.198], [6.796, 3.919, 16.876], [8.419, 0.258, 12.81], [4.592, 6.632, 14.39], [1.154, 7.653, 16.819], [2.768, 4.206, 18.733], [10.449, 0.745, 18.825], [4.616, 2.527, 14.431], [2.835, 5.481, 14.076], [4.788, 8.935, 14.236], [7.047, 7.936, 16.879], [3.45, 0.54, 14.911], [8.117, 7.586, 18.874], [5.369, 4.491, 15.176], [5.57, 2.54, 20.67], [4.176, 9.505, 18.714], [1.397, 4.276, 16.828], [1.505, 9.553, 15.912], [8.286, 2.292, 17.227], [0.332, 9.517, 20.639], [5.554, 5.957, 20.648]]}, "structure_after_r2SCAN": {"cell_angstrom": [10.5, 10.5, 30.0], "elements": "Si Si O O O O Si Si O Si Si Si O O Si O O O O O Si Si Si O Si Si O O Si Si O Si O O O O O Si Si O O O O O O O O O O O Si O Si O O O Si O O O Si O O O O O O O O Si Si O O O O O O O O Hf Hf O Hf Hf O O Hf O O Hf Hf O O O Hf O O O O O O O Hf O O Hf Hf Hf Hf O O Hf Hf O O O Hf Hf O O O O O O Hf O O Hf Hf O O O O Hf O O Hf O O O Hf O Hf O O Gd O O Gd O O Th Gd Th Gd O O O O Gd Gd O O O O", "tags": "010100010111011111010101011000001110111100011011101101011010000110011010122222112222222112211212121211111112222112212221112122121212211111221111111111111111111111111", "positions_angstrom": [[0.085, 1.847, 6.55], [1.024, 8.098, 9.594], [5.733, 1.923, 9.212], [1.423, 4.482, 11.609], [9.48, 2.924, 5.918], [9.494, 8.159, 6.49], [8.336, 3.964, 6.545], [1.2, 8.246, 12.601], [6.788, 7.422, 6.26], [2.745, 3.447, 11.505], [6.874, 1.995, 10.363], [0.733, 1.615, 12.728], [6.843, 3.628, 5.971], [5.86, -0.044, 13.802], [5.902, 7.301, 10.987], [3.811, 3.905, 12.623], [6.228, 5.7, 10.94], [2.213, 9.271, 13.421], [8.656, 5.58, 6.441], [10.155, 8.746, 12.766], [0.212, 9.227, 6.841], [10.269, 4.112, 11.631], [4.4, 2.756, 8.817], [10.298, 2.956, 12.804], [8.275, 7.118, 6.922], [8.701, 7.908, 9.938], [1.555, 8.593, 11.044], [4.267, 8.167, 5.478], [3.259, 9.254, 6.229], [3.869, 7.798, 8.597], [1.657, 8.867, 6.117], [5.261, 3.991, 6.232], [6.568, 7.458, 14.724], [7.463, 7.795, 10.969], [1.45, 6.827, 13.27], [4.216, 2.88, 5.607], [5.128, 7.839, 12.279], [6.957, 0.838, 12.988], [7.264, 4.831, 11.876], [3.483, 3.277, 10.071], [1.594, 2.156, 6.001], [10.28, 0.24, 6.354], [2.362, 7.375, 9.025], [4.963, 7.855, 9.78], [0.85, 0.9, 14.187], [8.092, 7.309, 8.542], [8.322, 1.649, 9.71], [2.199, 2.008, 12.11], [7.054, 3.386, 11.167], [3.715, 9.208, 7.799], [6.045, 5.74, 14.714], [9.105, 9.445, 10.385], [5.203, 6.975, 6.157], [6.802, 5.171, 13.374], [8.313, 3.641, 8.126], [0.088, 0.611, 11.654], [9.483, 9.948, 11.885], [0.012, 2.103, 8.151], [10.195, 7.179, 9.944], [4.516, 6.73, 7.597], [3.172, 1.799, 6.278], [5.078, 5.465, 5.532], [3.427, 1.845, 7.889], [8.945, 5.048, 11.891], [10.088, 3.567, 10.142], [3.462, 0.288, 5.721], [4.916, 3.97, 7.844], [6.805, 2.238, 13.739], [6.413, 0.896, 11.445], [9.313, 2.744, 9.019], [1.864, 10.235, 14.737], [0.502, 9.185, 8.459], [0.103, 2.063, 20.693], [3.977, 3.851, 22.716], [1.5, 2.095, 24.474], [4.309, 5.6, 24.528], [9.559, 2.093, 24.528], [1.5, 5.598, 24.474], [5.566, 1.704, 16.352], [9.25, 5.565, 18.97], [2.866, 9.097, 23.001], [6.749, 9.099, 24.472], [5.454, 7.346, 24.102], [0.202, 3.843, 24.103], [3.976, 0.348, 22.717], [1.449, 7.348, 22.515], [0.202, 7.344, 24.102], [5.406, 9.258, 16.78], [2.441, 3.235, 15.169], [0.205, 0.344, 24.103], [8.117, 9.096, 23.0], [-0.131, 7.572, 18.792], [5.099, 3.851, 18.722], [9.229, 0.345, 22.716], [3.871, 2.138, 19.258], [6.699, 7.344, 22.515], [6.999, 5.538, 16.107], [1.5, 9.096, 24.474], [2.596, 0.566, 18.882], [6.751, 5.599, 24.475], [7.83, 5.57, 20.902], [2.579, 9.072, 20.781], [6.505, 3.903, 20.447], [7.811, 4.02, 18.881], [7.839, 2.185, 20.831], [1.261, 7.448, 20.385], [1.176, 3.773, 20.412], [2.865, 5.6, 23.001], [5.452, 0.346, 24.103], [4.308, 9.097, 24.527], [6.747, 2.096, 24.472], [6.307, 0.328, 20.534], [9.054, 9.145, 19.202], [9.56, 5.594, 24.525], [1.449, 3.847, 22.518], [2.496, 7.21, 18.707], [8.116, 2.094, 23.002], [8.116, 5.595, 23.0], [4.306, 2.1, 24.529], [5.37, 9.046, 20.36], [2.639, 2.201, 20.866], [7.84, 9.015, 20.882], [9.227, 3.842, 22.717], [7.68, 0.305, 19.138], [2.866, 2.099, 23.0], [6.699, 0.346, 22.516], [-0.146, 3.601, 18.774], [5.451, 3.848, 24.104], [9.054, 2.033, 19.153], [6.696, 3.848, 22.518], [8.206, 9.298, 17.248], [1.449, 0.349, 22.516], [9.227, 7.346, 22.713], [6.474, 7.268, 20.414], [9.95, 5.569, 17.115], [2.647, 5.596, 20.821], [6.734, 0.334, 17.249], [5.226, 0.626, 18.729], [3.978, 7.349, 22.714], [9.559, 9.094, 24.527], [1.198, 0.324, 20.377], [0.16, 5.584, 20.408], [3.866, 5.59, 19.196], [5.199, 7.043, 18.621], [2.097, 5.732, 16.25], [6.654, 3.567, 16.879], [8.368, 0.066, 12.874], [4.467, 6.415, 14.658], [0.845, 7.352, 16.797], [2.535, 3.827, 18.761], [10.213, 0.349, 18.883], [4.5, 2.246, 14.384], [2.737, 5.249, 14.114], [4.708, 8.669, 14.232], [6.861, 7.573, 16.915], [3.352, 0.286, 15.022], [7.888, 7.203, 18.952], [5.237, 4.194, 15.155], [5.28, 2.152, 20.71], [3.932, 9.133, 18.665], [1.172, 3.918, 16.81], [1.355, 9.295, 15.931], [8.138, 1.894, 17.282], [0.07, 9.124, 20.675], [5.276, 5.568, 20.658]]}, "run_times": ["melt and quench of 2 cells with the learned potential PET-MAD, 64 runs (165 atoms): 2,091 to 6,829 s each on 4 vCPUs (AMD EPYC, Intel Xeon).", "r²SCAN relaxation in VASP, 128 runs (165 atoms): 1,042 to 4,880 s each on 16 vCPUs (AMD EPYC, Intel Xeon).", "HSE06 single point in VASP, 4 runs (165 atoms): 1,781 to 2,546 s each on 16 vCPUs (AMD EPYC)."]}